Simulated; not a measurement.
{"formula": "Cs2CaCdBr6", "space_group": "P-3m1", "property": "band gap", "method": {"name": "HSE06, without phonons or spin–orbit coupling, but for the values that name the coupling", "program": "dft"}, "notes": ["The change that spin–orbit coupling makes to the gap is from HSE06 made self-consistent with it."], "structure": {"cell": {"a": 7.689, "c": 6.783}, "sites": [["Cs", "2d", "1/3", "2/3", 0.2634], ["Ca", "1a", 0, 0, 0], ["Cd", "1b", 0, 0, 0.5], ["Br", "6i", 0.169, 0.831, 0.7413]], "relaxed_in": "r²SCAN+rVV10", "starting_structure": "a calculated one from the Alexandria database"}, "values": {"band_gap_eV": 4.43, "gap_type": "indirect", "valence_top_at": "A", "conduction_bottom_at": "Γ", "least_direct_gap_eV": 4.48, "least_direct_gap_at": "Γ", "band_gap_with_spin_orbit_eV": 4.29, "least_direct_gap_with_spin_orbit_eV": 4.36}, "ground_state": {"method": "r²SCAN+rVV10", "program": "dft", "energy_above_hull_meV_per_atom": 9, "band_gap_eV": 3.8, "magnetic_order": "none"}, "notes_on_the_results": {"on_the_method": {"known_error": "In our tests on ten ionic halides to which it gave 4 to 6 eV, HSE06 was 1.1 to 2.6 eV narrower than the measured band gap."}}, "run_times": {"this_property": ["HSE06 single point with band energies (10 atoms, 18 k-points, bands at 3 k-points): 26 s on 16 vCPUs (Intel Xeon).", "r²SCAN+SOC single point with band energies (10 atoms, 18 k-points, with a search for the band edges over many further k-points): 24 s on 16 vCPUs (Intel Xeon).", "HSE06+SOC single point (10 atoms, 18 k-points): 73 s on 16 vCPUs (Intel Xeon).", "r²SCAN single point, 2 runs (10 atoms): 4 s (36 k-points) and 16 s (150 k-points) on 4 vCPUs.", "r²SCAN single point with band energies, 2 runs (10 atoms, 36 k-points): 10 s (bands at 13 k-points) and 12 s (bands at 39 k-points) on 4 vCPUs (Intel Xeon).", "Together these used 36 vCPU-minutes."]}}